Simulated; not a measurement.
{"formula": "Rh4Ir4Pt", "space_group": "I4/mmm", "property": "orbital make-up of the electronic states", "method": {"name": "r²SCAN, with Löwdin's projections of the states", "program": "our DFT code", "known_error": "In our tests on 61 crystals, our DFT code and VASP agreed within 0.05 eV on a centre and 1 point on a share nine times in ten, but another choice of orbitals often changes a share by 10 to 60% of itself, and typically moves a centre by 0.1 eV, or by 0.3 for an early metal's d and 0.7 for a metal's p."}, "notes": ["Our DFT code projects the states on free atoms' orbitals, made orthogonal by Löwdin's method, and our own script averages over energy, so counts and shares are approximate.", "A shell's centre is the mean energy of the middle 80% of its filled states, over all its element's atoms, and its marks are the means around their 10% and 90% points. Its count includes its share of the bonds, so a formally empty shell has one too.", "Energies are from the Fermi level, and states are counted down to −12 eV. A shell may have gaps between its marks, so its centre is a mean and needn't be a level. Weight in a distant band can pull a mark far out, and the centre too.", "Densities of states are of both spins, and are converged to about 5%, except beside narrow peaks and in dips. Those at the Fermi level are averaged over about 0.1 eV, so beside a steep edge they take in its tail.", "The rest of the states lies in shells that aren't named, such as most elements' outer s, or in no orbital, as between the atoms. Most metals' empty p shells aren't projected on, so their neighbours' counts and shares take in part of that weight.", "These states are calculated without spin–orbit coupling, which would split Ir 5d and Pt 5d."], "structure": {"cell": {"a": 8.135, "c": 3.833}, "sites": [["Rh", "8i", 0.3332, 0, 0], ["Ir", "8h", 0.3308, 0.3308, 0], ["Pt", "2a", 0, 0, 0]], "relaxed_in": "r²SCAN", "starting_structure": "a calculated one from the Alexandria database"}, "values": {"filled_shells": {"Rh 4d": {"electrons_per_atom": 8.1, "centre_eV": -3.28, "lower_mark_eV": -6.1, "upper_mark_eV": -0.8}, "Ir 5d": {"electrons_per_atom": 7.8, "centre_eV": -3.78, "lower_mark_eV": -6.5, "upper_mark_eV": -0.9}, "Pt 5d": {"electrons_per_atom": 8.8, "centre_eV": -4.32, "lower_mark_eV": -6.8, "upper_mark_eV": -1.3}}, "states_at_the_fermi_level_per_eV_per_atom": 1.15, "mean_states_per_eV_per_atom_in_ranges_from_the_fermi_level": {"−1.5 to 0 eV": 1.02, "−0.3 to 0 eV": 0.99, "0 to 0.3 eV": 1.3, "0 to 1.5 eV": 1.04}, "shares_at_the_fermi_level_percent": {"Rh 4d": 45, "Ir 5d": 44, "Pt 5d": 6, "the rest": 5}, "states_at_the_fermi_level_per_eV_per_atom_of_its_element": {"Rh 4d": 1.16, "Ir 5d": 1.15, "Pt 5d": 0.65}}, "ground_state": {"method": "r²SCAN", "program": "our DFT code", "energy_above_hull_meV_per_atom": 31, "magnetic_order": "none"}, "notes_on_the_results": {"notes": ["Within 1.5 eV of the Fermi level the density of states, per eV and atom and averaged over about 0.1 eV, is highest (1.62) at +0.55 eV. It stays above half of that from −0.42 to +1.03 eV. Within 1.5 eV of the Fermi level it is lowest (0.25) at the upper end of that range."]}, "run_times": {"this_property": ["Our DFT code, r²SCAN single point with density of states (9 atoms, 10×10×10 k-mesh, 19×19×19 k-mesh for the density of states): 36 s on 16 vCPUs (AMD EPYC)."]}}